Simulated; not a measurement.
{"formula": "Ba2Sr5Zn", "space_group": "Pbam", "property": "Bader charges", "method": {"name": "r²SCAN, with Bader's analysis of the density", "program": "our DFT code", "known_error": "In our tests on over 100 crystals, our DFT code's and VASP's mean charges of an element differed by 0.01 e in the median, and by about 0.3 e at most, in perchlorates, where our DFT code's match a calculation with all the electrons."}, "notes": ["Sites are numbered by element in the order of the structure's list, and are given only where an element's atoms differ by 0.05 e or more.", "A Bader charge is not an oxidation state: in a salt it's usually smaller, and in an alloy it also counts how the atoms share the space.", "Our own script averages the atoms' charges, and gives any maximum of the density on a bond between two like atoms of a non-metal or metalloid to those atoms.", "The remaining notes are on the crystal's structure and ground state.", "r²SCAN can give a metal moments that are too large, or that the real one lacks, and can choose the wrong order."], "caution": "Some of these results are doubtful; see the notes after them.", "values": {"mean_charges_e": null}, "structure": {"cell": {"a": 10.414, "b": 18.832, "c": 4.213}, "sites": [["Ba", "4g", 0.1907, 0.3932, 0], ["Sr", "2b", 0, 0, 0.5], ["Sr", "4g", 0.1843, 0.606, 0], ["Sr", "4h", 0.0043, 0.2194, 0.5], ["Zn", "2d", 0, 0.5, 0.5]], "relaxed_in": "r²SCAN", "starting_structure": "a calculated one from the Alexandria database"}, "ground_state": {"method": "r²SCAN", "program": "our DFT code", "energy_above_hull_meV_per_atom": 25, "magnetic_order": "ferromagnetic"}, "notes_on_the_results": {"notes": ["A run for this analysis departs from the ground state's: a moment differs by 1.59 μB. So one of the two isn't converged, or they are in different states. For that reason its figures, which follow, don't count as the crystal's values.", "Bader charges, in e, as each element's mean: Ba +0.50, Sr +0.23 and Zn −1.86.", "The density has maxima away from the nuclei, whose 0.30 electrons per formula unit belong to no atom.", "Where an element's atoms differ, their charges by site are: Sr1 +0.19, Sr2 +0.61 and Sr3 −0.12.", "The atoms' regions have mean volumes, in Å³, of: Ba 47.5, Sr 51.7 and Zn 52.8."]}, "run_times": {"this_property": ["Our DFT code, r²SCAN single point with Bader charges, 2 runs (16 atoms, 108 k-points, spin-polarised): 5.2 to 17 min each on 16 vCPUs (AMD EPYC)."]}}